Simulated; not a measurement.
{"formula": "Fe2SiP", "space_group": "Pmc2_1", "property": "plasma frequency and Fermi velocity", "method": {"name": "r²SCAN", "program": "The DFT code and BoltzTraP2 26.3.1", "known_error": "In our tests on 28 metals, its plasma frequencies missed the measured ones by 13% in the median and were mostly too high, most of all in the magnets Fe and FeSn, at 1.7 and 2.6 times the measured."}, "notes": ["BoltzTraP2 interpolated the bands from 506 irreducible k-points. The sums over the Fermi surface are at 300 K, without spin–orbit coupling. The plasma frequency is Drude's, unscreened. All electrons are taken to have one mean free path λ, which isn't calculated. Correlations that make electrons heavier are left out.", "These are the figures of the magnetic order that is given, and can change much with that order.", "The remaining notes are on the crystal's structure and ground state.", "r²SCAN puts the magnetic metals Cr, Fe and Co too low in energy beside many of their compounds, so one that has been made can seem unstable, most of all where that element is among its competing phases.", "r²SCAN can give a metal moments that are too large, or that the real one lacks, and can choose the wrong order."], "values": {"plasma_frequency_eV": 1.98, "rms_fermi_velocity_1e5_m_per_s": 2.09, "resistivity_times_mean_free_path_1e-16_ohm_m2": 29.6, "lowest_plasma_frequency_eV": 0.92, "highest_plasma_frequency_eV": 2.67, "resistivity_times_mean_free_path_along_best_axis_1e-16_ohm_m2": 17.5, "resistivity_times_mean_free_path_along_worst_axis_1e-16_ohm_m2": 108}, "structure": {"cell": {"a": 3.092, "b": 5.769, "c": 5.225}, "sites": [["Fe", "2a", 0, 0.053, 0], ["Fe", "2b", 0.5, 0.4363, 0.01], ["Si", "2a", 0, 0.3225, 0.3242], ["P", "2b", 0.5, 0.1849, 0.6882]], "relaxed_in": "r²SCAN", "starting_structure": "a calculated one from the Materials Project"}, "ground_state": {"method": "r²SCAN", "program": "dft", "energy_above_hull_meV_per_atom": 55, "magnetic_order": "antiferromagnetic"}, "notes_on_the_results": {"notes": ["The plasma frequency is 2.67 eV along a, 1.94 along c and 0.92 along b, with a root mean square of 1.98. On their own k-mesh, these sums have 0.40 states per eV and atom at the Fermi level.", "The resistivity times λ is 17.5 × 10⁻¹⁶ Ω m² along a, 28.5 along c and 108 along b, with a harmonic mean of 29.6."]}, "run_times": {"this_property": ["r²SCAN single point with band energies, 5 runs (16 atoms, 462 k-points, spin-polarised): from 47 s (bands at 84 k-points) to 2.0 min (bands at 506 k-points) on 16 vCPUs (AMD EPYC), summing to 7.5 min.", "BoltzTraP2, band interpolation and Boltzmann transport, 3 runs (16 atoms, 14 bands): from 4 s (84 irreducible k-points) to 7 s (506 irreducible k-points) on 4 vCPUs (AMD EPYC), summing to 15 s.", "Together these used 2.0 vCPU-hours."]}}